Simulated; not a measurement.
{"formula": "CuNi2TeO6", "space_group": "P1", "property": "electric field gradients and quadrupole couplings", "method": {"name": "r²SCAN+U (U = 3 eV on Cu and 2.4 eV on Ni)", "program": "our DFT code", "known_error": "In our tests on 74 crystals, none a known magnet or with a U, 83 quadrupole couplings lay typically 10% from the measured ones, but small ones can be far off, and in four salts with nearly degenerate d orbitals Fe's Mössbauer splittings were mostly 1.6 to 3 times too large."}, "notes": ["The gradients are for atoms at rest. Vzz is the tensor's principal value of largest size. A coupling is the size of eQVzz/h, for the isotope's tabulated quadrupole moment Q (Stone, IAEA, INDC(NDS)-0833, 2021). A site's number counts its element's sites in the structure's order.", "Spin–orbit coupling is left out, which can move the gradients at and beside Te. In our tests it moved some heavy elements' by next to nothing, and Bi's in Bi₂Se₃ by over half.", "The gradients are those of the magnetic state, whose order, uneven filling of the orbitals or slight distortion can give a site a gradient or an asymmetry that the structure's symmetry forbids. Where it makes a site's atoms differ, the largest is given. An NQR line leaves out the hyperfine field of that order, which would split it.", "The remaining notes are on the crystal's structure and ground state.", "In our tests on ten oxides and oxychlorides of divalent Cu, the gap in r²SCAN with a U missed measured ones by 0.4 eV on average, and was from 1.0 too narrow to 0.4 too wide.", "r²SCAN+U can choose the wrong magnetic order, or give one to a crystal that really has none.", "Where Cu is beyond divalent, the gap and the moments can be false: r²SCAN with a U gave both to LaCuO₃, whose films are paramagnetic metals (Wang et al., arXiv:2504.07369, 2025)."], "caution": "Some of these results are doubtful; see the notes after them.", "structure": {"cell": {"a": 5.024, "b": 5.158, "c": 5.383, "alpha": 63, "beta": 89.46, "gamma": 61.53}, "sites": [["Cu", "1a", 0, 0, 0], ["Ni", "1a", 0.2079, 0.5822, 0.6095], ["Ni", "1a", 0.7248, 0.5607, 0.1355], ["Te", "1a", 0.5158, 0.9721, 0.5338], ["O", "1a", 0.1368, 0.0794, 0.3178], ["O", "1a", 0.3035, 0.0889, 0.809], ["O", "1a", 0.4403, 0.4218, 0.3414], ["O", "1a", 0.5939, 0.5179, 0.7963], ["O", "1a", 0.7919, 0.8025, 0.3174], ["O", "1a", 0.9041, 0.7912, 0.8115]], "relaxed_in": "r²SCAN+U (U = 3 eV on Cu and 2.4 eV on Ni)", "starting_structure": "a calculated one from the Alexandria database"}, "values": {"sites": {"Cu": {"Vzz_1e21_V_per_m2": -23.7, "asymmetry": 0.23, "Vzz_axis": "towards a neighbouring O", "isotope": "63Cu", "quadrupole_coupling_size_MHz": 126, "highest_NQR_line_MHz": 63.5}, "Ni1": {"Vzz_1e21_V_per_m2": 2.55, "asymmetry": 0.36, "isotope": "61Ni", "quadrupole_coupling_size_MHz": 10.0, "highest_NQR_line_MHz": 5.11}, "Ni2": {"Vzz_1e21_V_per_m2": 4.37, "asymmetry": 0.37, "isotope": "61Ni", "quadrupole_coupling_size_MHz": 17.1, "highest_NQR_line_MHz": 8.76}, "Te": {"Vzz_1e21_V_per_m2": -7.1, "asymmetry": 0.09}, "O1": {"Vzz_1e21_V_per_m2": 11.2, "asymmetry": 0.48, "isotope": "17O", "quadrupole_coupling_size_MHz": 6.94, "highest_NQR_line_MHz": 2.0}, "O2": {"Vzz_1e21_V_per_m2": 8.76, "asymmetry": 0.59, "isotope": "17O", "quadrupole_coupling_size_MHz": 5.42, "highest_NQR_line_MHz": 1.53}, "O3": {"Vzz_1e21_V_per_m2": 11.9, "asymmetry": 0.62, "isotope": "17O", "quadrupole_coupling_size_MHz": 7.39, "highest_NQR_line_MHz": 2.08}, "O4": {"Vzz_1e21_V_per_m2": 9.95, "asymmetry": 0.75, "isotope": "17O", "quadrupole_coupling_size_MHz": 6.16, "highest_NQR_line_MHz": 1.7}, "O5": {"Vzz_1e21_V_per_m2": 10.6, "asymmetry": 0.26, "isotope": "17O", "quadrupole_coupling_size_MHz": 6.56, "highest_NQR_line_MHz": 1.94}, "O6": {"Vzz_1e21_V_per_m2": 8.21, "asymmetry": 0.48, "isotope": "17O", "quadrupole_coupling_size_MHz": 5.08, "highest_NQR_line_MHz": 1.46}}}, "ground_state": {"method": "r²SCAN+U", "program": "our DFT code", "energy_above_hull_meV_per_atom": 26, "magnetic_order": "ferrimagnetic", "kind_of_order_is_decided_in_this_method": false}, "notes_on_the_results": {"notes": ["By Löwdin's projections, Cu's d orbitals hold 9.25 electrons, and dxy + dx²−y² − (dxz + dyz)/2 − dz² is −0.69, with z along the axis of Vzz. These counts move charge from anions to cations, so they compare only between sites with like neighbours, and to about 0.03 electron. A positive imbalance makes Vzz more positive, but uneven p orbitals, which aren't counted, often outweigh it.", "The gradient at Ni1 and Ni2 is less sure than the known error says. In our repeats of gradients over 0.3 × 10²¹ V/m² that passed our other checks, our DFT code's and VASP's sizes differed by over a quarter at 17 of 48 sites of Ni and 12 of 44 of Ir, against 4% of all others.", "The remaining notes are on the crystal's structure and ground state.", "The magnetic order is undecided, since the lowest states are too close to rank with confidence.", "The gap depends on the order: in r²SCAN+U and on the same k-points, another state, with opposed spins and no net moment, has a gap that is 0.11 eV wider.", "The electrons with a U may settle in several states, and this is the lowest that a search found in this cell."]}, "run_times": {"this_property": ["Our DFT code, r²SCAN+U single point with electric field gradients (10 atoms, 384 k-points, spin-polarised): 72 s on 16 vCPUs (AMD EPYC).", "Our DFT code, r²SCAN+U single point (10 atoms, 384 k-points, spin-polarised): 76 s on 16 vCPUs (AMD EPYC).", "Together these used 39 vCPU-minutes."]}}